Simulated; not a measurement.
{"formula": "Tl3NpI8", "space_group": "C222", "property": "Bader charges", "method": {"name": "r²SCAN+U (U = 1 eV on Np), with Bader's analysis of the density", "program": "our DFT code", "known_error": "In our tests on over 100 crystals, our DFT code's and VASP's mean charges of an element differed by 0.01 e in the median, and by about 0.3 e at most, in perchlorates, where our DFT code's match a calculation with all the electrons."}, "notes": ["Sites are numbered by element in the order of the structure's list, and are given only where an element's atoms differ by 0.05 e or more.", "A Bader charge is not an oxidation state: in a salt it's usually smaller, and in an alloy it also counts how the atoms share the space.", "Our own script averages the atoms' charges, and gives any maximum of the density on a bond between two like atoms of a non-metal or metalloid to those atoms.", "Electrons between the atoms, as in an electride, count as an atom's unless the density has a maximum there.", "The values leave out spin–orbit coupling.", "The remaining notes are on the crystal's structure and ground state.", "The ground state's moments on neptunium are the spins alone, without the orbital moments that spin–orbit coupling brings. The real moments on neptunium, and their order, may be quite different, or they may vanish.", "r²SCAN+U can choose the wrong magnetic order, or give one to a crystal that really has none."], "caution": "The crystal's structure or ground state is in some doubt; see the notes after the results.", "values": {"mean_charges_e": {"Tl": 0.63, "Np": 1.94, "I": -0.48}, "charges_of_unlike_sites_e": {"I1": -0.44, "I2": -0.49, "I3": -0.5}, "mean_basin_volumes_Å3": {"Tl": 31.7, "Np": 21.5, "I": 53.5}}, "structure": {"cell": {"a": 8.933, "b": 13.174, "c": 9.673}, "sites": [["Tl", "2a", 0, 0, 0], ["Tl", "4k", 0.25, 0.25, 0.774], ["Np", "2d", 0, 0, 0.5], ["I", "4g", 0, 0.2663, 0], ["I", "4h", 0, 0.229, 0.5], ["I", "8l", 0.2422, -0.0037, 0.7174]], "relaxed_in": "r²SCAN+U (U = 1 eV on Np)", "starting_structure": "a calculated one from the Alexandria database"}, "ground_state": {"method": "r²SCAN+U", "program": "our DFT code", "energy_above_hull_meV_per_atom": 70, "magnetic_order": "ferromagnetic", "kind_of_order_is_decided_in_this_method": false}, "notes_on_the_results": {"notes": ["The basins leave out 4% of the cell, where the density is under 0.001 electrons per bohr³.", "The remaining notes are on the crystal's structure and ground state.", "The magnetic order is undecided, since the lowest states are too close to rank with confidence. The spins lie 8.0 Å or more apart and hardly couple, so they would be paramagnetic at all but the lowest temperatures.", "The crystal comes out as a metal with its U, which suits insulators: a U favours moments, and an order of charges or orbitals that would open a gap can be missed."]}, "run_times": {"this_property": ["Our DFT code, r²SCAN+U single point with Bader charges (12 atoms, 180 k-points, spin-polarised): 2.6 min on 16 vCPUs (Intel Xeon)."]}}